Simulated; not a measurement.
{"formula": "Na4TlIn3O8", "space_group": "R-3m", "property": "effective masses", "method": {"name": "r²SCAN without spin–orbit coupling or phonons, as the bare bands' conductivity masses, averaged over each edge's carriers at 300 K", "program": "The DFT code and BoltzTraP2 26.3.1", "known_error": "We have no test on bands as narrow as its holes', whose masses depend strongly on the functional, and whose real carriers often hop as small polarons, while in our tests the electrons' masses of 12 semiconductors were 8% off HSE06's."}, "notes": ["A carrier's mass is the harmonic mean over directions.", "The distance to the next band is the least at one k-point, among the states within 0.1 eV of the edge.", "Spin–orbit coupling on its heavy atoms can change the masses markedly.", "Values are capped at 50 mₑ. A heavier mass is only rough, and the interpolation's noise can make it far too light.", "The calculated cell is nearly 4 copies of a smaller one. That folds the bands, so the next band can be the same one, brought from another wavevector.", "The remaining notes are on the crystal's structure and ground state.", "The gap of an oxide of Zn, Cd, In or tetravalent Sn in r²SCAN is often half the real one."], "values": {"electron_mass_mₑ": 0.31, "electron_masses_by_direction_mₑ": {"in the ab plane": 0.28, "along c": 0.36}, "electron_density_of_states_mass_mₑ": 0.3, "effective_density_of_conduction_states_at_300_K_per_cm3": 4.1e+18, "distance_to_the_next_conduction_band_eV": 2.83, "hole_mass_mₑ": 4.2, "hole_masses_by_direction_mₑ": {"in the ab plane": 2.9, "along c": "over 50"}, "hole_density_of_states_mass_mₑ": 13, "effective_density_of_valence_states_at_300_K_per_cm3": 1.2e+21, "distance_to_the_next_valence_band_eV": 0.0}, "structure": {"cell": {"a": 6.545, "c": 16.347}, "sites": [["Na", "3a", 0, 0, 0], ["Na", "9e", 0.5, 0, 0], ["Tl", "3b", 0, 0, 0.5], ["In", "9d", 0.5, 0, 0.5], ["O", "6c", 0, 0, 0.238], ["O", "18h", 0.1614, 0.8386, 0.094]], "relaxed_in": "r²SCAN", "starting_structure": "a calculated one from the Alexandria database"}, "ground_state": {"method": "r²SCAN", "program": "dft", "energy_above_hull_meV_per_atom": 5, "magnetic_order": "none"}, "notes_on_the_results": {"notes": ["Holes: 2.87 mₑ in the ab plane and 93 along c, with a harmonic mean of 4.25. Their density-of-states mass, with all bands and valleys, is 13.4 mₑ. Two bands meet at the edge, to within 5 meV."]}, "run_times": {"this_property": ["r²SCAN single point with band energies, 3 runs (16 atoms, 4×4×4 k-mesh): from 9 s (bands at 1 k-point) to 13 s (bands at 40 k-points) on 4 vCPUs (Intel Xeon), summing to 34 s.", "r²SCAN single point with band energies, 4 runs (16 atoms, 4×4×4 k-mesh): from 6 s (bands at 238 k-points) to 21 s (bands at 320 k-points) on 16 vCPUs, summing to 49 s.", "BoltzTraP2, band interpolation and Boltzmann transport (16 atoms, 9 bands, 532 irreducible k-points): 26 s on 4 vCPUs (AMD EPYC).", "Together these used 17 vCPU-minutes."]}}